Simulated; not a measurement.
{"what": "Modifying a surface, as before an etch: N replaced by 3 F, on bare GaN(10-10)", "coverage": "4 exchanges in the cell, which is 4.1 per nm², or 2/3 for each (1×1) cell of the unreconstructed face", "series": "The coverage changes, through 1, 2, 3, 4 and 6 in the cell.", "method": "Plane-wave PAW DFT in our DFT code, with a smooth cutoff centred on 570 eV, a Γ-centred 2×2 mesh, a dipole correction, and Gaussian smearing of 0.02 eV, extrapolated to zero. Slabs and gases were relaxed in r²SCAN+rVV10. RPBE, rev-vdW-DF2 and HSE06 are single points on the r²SCAN+rVV10 structures and lattice, and of those only rev-vdW-DF2 has dispersion. The cell keeps the untreated lattice, so a modified layer can be strained. Energies have no zero-point, thermal or spin–orbit terms, and none is a barrier. Each slab's energy had a search for lower electronic states, spin-polarised ones included (a lighter one in HSE06). Each gas is the lowest of a few shapes, in each functional's own lowest spin, which needn't be the measured ground state.", "starting_surface": "Ga₄₈N₄₈, over 98.6 Å². The slab was cut from the bulk crystal, with 4 bilayers and a bare, relaxed back. The lowest 2 are held.", "search": "Basin hopping with short anneals, on the learned potentials PET-MAD-XS and PET-MAD-S (1.6), which have no spin, tried 12,198 structures, with the added atoms on the surface, in its bonds and beneath it. From the lowest, 200 more were tried on another learned potential. The lowest structures on like materials and with other added elements were also tried here, first on a learned potential. The surface's own atoms could move, but none was added or lost beyond the exchange, which fixes only the net composition. A structure didn't count if a molecule had come off, if two like added atoms had bonded, if one lay among the held atoms, or if it stood over 6 Å above the starting top. DFT calculated 19 of them and relaxed 11, with PET-MAD-S choosing the optimiser's steps. The lowest in this cell needn't be the real surface's form, nor one that it can reach.", "known_errors": "This surface's values haven't been checked against measurements. On elemental metals, r²SCAN+rVV10 overbound 14 measured adatoms by a mean 12% of their bonds (0.41 eV), and RPBE erred by 5%. Against nine measured enthalpies of reactions among main-group gases, the bare electronic energies were off by a mean 2% (0.16 eV) in r²SCAN+rVV10, 8% in RPBE, 5% in rev-vdW-DF2 and 2% in HSE06. Against four of tungsten's fluorides, which also lack spin–orbit coupling, r²SCAN+rVV10 overbound by a mean 7% (0.9 eV). Removal energies haven't been checked against measurements, and aren't etch rates. They can jump by several eV between coverages, with how well the hole heals. Of about 1,600 whose remaining atoms another calculation also reached, a fifth were over 10% lower with the rest in its lowest known form. RPBE's removal energies can be far below the others'. In one test each on Si, TiN and HfO₂, relaxing the slabs in RPBE at its own volume raised them by 1, 5 and 19% (up to 0.65 eV), which closed under a fifth of that difference. A second search, twice as hard and from another seed, ended over 0.05 eV a cell above or below the first in 3 of 78 plain overlayers, and in 33 of 76 rebuilt layers. Those 33 differed by a median 3% of the mean reaction energy (0.04 eV), and four by over 10%. On the same structures and one k-point, VASP differed from our DFT code by a mean 0.7% in both 173 reaction energies (0.01 eV) and 100 removal energies (0.03 eV). Lower structures can still have been missed. A rebuilt layer's shift of levels depends on the structure that its search ended in, which all the methods share. In 76 such layers a second search moved it by a mean 22% (0.24 eV) in r²SCAN+rVV10, and by up to 2 eV, with a change of sign. It moved 78 plain overlayers' shifts by a mean 4%, and seven of those by 0.05 to 0.5 eV.", "lowest_structure_in_r²SCAN+rVV10": "Back bonds broken in the cell, besides those of the atoms that were exchanged: 0. Added atoms that lie beneath a neighbour: 0. Atoms other than H, N, O, S and halogens that lie over 1.2 Å from the starting places that they best match: 2 Ga (up to 4.7 Å; 1 lifted by over 1.5 Å, and at most 2.1). New bonds among the surface's own atoms: 2 Ga–N.", "reaction_energies_eV (negative is downhill)": [{"reaction": "N(surface) + 3 HF(g) → 3 F(surface) + NH₃(g)", "mean_from_the_starting_surface": {"r²SCAN+rVV10": -3.67, "RPBE": -2.83, "rev-vdW-DF2": -3.16, "HSE06": -3.18}, "methods_on_its_sign": "they agree", "mean_from_3_to_4_in_the_cell": {"r²SCAN+rVV10": -3.27, "RPBE": -2.39, "rev-vdW-DF2": -2.72, "HSE06": -2.74}}, {"reaction": "N(surface) + 3/2 F₂(g) → 3 F(surface) + 1/2 N₂(g)", "mean_from_the_starting_surface": {"r²SCAN+rVV10": -11.11, "RPBE": -10.12, "rev-vdW-DF2": -10.45, "HSE06": -10.8}, "methods_on_its_sign": "they agree"}], "taking_off_an_atom": {"about": "The energy to take one atom of the surface into the gas, alone or with ligands from within 5 Å. PET-MAD-S ranked up to 12 unlike atoms that have enough within that reach, mostly with only their own and the nearest others, and DFT relaxed what the easiest of those left behind. That had no further search, so each value is an upper bound on its reaction's energy in this cell. A lone atom was taken from a modified site. Bonds and moves are net changes, since a like atom can drop into the hole. Only these products were tried.", "from_this_surface": [{"leaves_as": "GaF₃(g)", "its_unpaired_electrons_in_r²SCAN+rVV10": 0, "energy_eV": {"r²SCAN+rVV10": 3.17, "RPBE": 1.52, "rev-vdW-DF2": 2.6, "HSE06": 2.28}, "methods_on_the_sign": "they agree", "bonds_cut": {"Ga–N": 1, "Ga–F": 3}, "net_bonds_gained_by_the_rest": {"Ga–F": -1}, "its_ligands": "It had 3 of its 3 ligands, but by the net change it left 1 of those behind, and took 1 from other atoms.", "atoms_tried": 12, "largest_move_of_the_rest_Å": 1.24}]}, "the_modified_layer": {"about": "All in r²SCAN+rVV10, as means over each group. For the surface's own atoms, two numbers are the values before and after the modification. Bonds are judged by distance. A back bond joins two of the starting surface's atoms, other than H and terminal groups, and counts as broken once it's 25% longer or another atom has gone into it. ICOHP (more negative for a stronger covalent bond, and not a bond energy) and the bond order ICOBI come from our DFT code's own, still provisional projection, and compare only between bonds of the same elements. Bader's charges are left out where their basins are in doubt. Löwdin's depend on the projection, and show only trends.", "added_atoms": [{"atoms": "9 F, bonded to 2 Ga", "height_over_those_Å": 0.89, "Bader_charge_e": -0.76, "Löwdin_charge_e": -0.42, "F–Ga": {"length_Å": 1.943, "range_Å": [1.85, 2.04], "ICOHP_eV": -4.37, "ICOBI": 0.39}}, {"atoms": "3 F, bonded to 1 Ga", "height_over_those_Å": 0.79, "Bader_charge_e": -0.73, "Löwdin_charge_e": -0.47, "F–Ga": {"length_Å": 1.75, "range_Å": [1.71, 1.79], "ICOHP_eV": -7.1, "ICOBI": 0.67}}], "lowest_and_highest_added_atom_over_the_starting_top_Å": [-1.17, 3.21], "mean_distance_to_the_nearest_like_added_atom_Å": {"F": 2.76}, "the_surface's_atoms": [{"atoms": "6 Ga, bonded to 1 F of the added atoms", "rise_Å": -0.11, "Bader_charge_e": [1.67, 1.74], "change_of_Löwdin_charge_e": 0.1, "back_bonds_an_atom": {"before": 4.0, "kept": 3.0, "lost_in_the_exchange": 1.0}, "kept_back_bonds": {"to": "N", "length_Å": [1.941, 1.904], "ICOHP_eV": [-5.72, -6.18], "ICOBI": [0.665, 0.724]}}, {"atoms": "6 Ga, bonded to 2 F of the added atoms", "rise_Å": 0.49, "Bader_charge_e": [1.58, 1.86], "change_of_Löwdin_charge_e": 0.21, "back_bonds_an_atom": {"before": 3.2, "kept": 2.3, "lost_in_the_exchange": 0.8, "new": {"N": 0.2}}, "kept_back_bonds": {"to": "N", "length_Å": [1.879, 1.961], "ICOHP_eV": [-6.52, -5.51], "ICOBI": [0.821, 0.657]}}, {"atoms": "1 lifted Ga, bonded to 3 F of the added atoms", "rise_Å": 2.08, "Bader_charge_e": [1.55, 2.01], "change_of_Löwdin_charge_e": 0.41, "back_bonds_an_atom": {"before": 3.0, "kept": 0.0, "lost_in_the_exchange": 3.0, "new": {"N": 1.0}}}], "broken_back_bonds_in_the_cell": 0}, "levels_eV": {"about": "The edges are the highest filled and lowest empty levels on the mesh, from the vacuum over the top face. The whole slab's are often states of its untreated back, so the upper half's take only levels with a third or more of their weight above about the starting slab's middle, and can jump by 1 eV or more as a level crosses that share. They are a thin slab's, which may be surface states, and aren't the bulk's ionisation energy or electron affinity.", "edges": {"r²SCAN+rVV10": {"before": {"whole_slab": [-5.87, -3.91], "upper_half": [-5.87, -3.91]}, "after": {"whole_slab": [-8.11, -6.23], "upper_half": [-8.11, -5.17]}}, "HSE06": {"before": {"whole_slab": [-6.27, -3.46], "upper_half": [-6.27, -3.46]}, "after": {"whole_slab": [-8.77, -6.01], "upper_half": [-8.77, -4.93]}}}, "rise_of_the_vacuum_level_over_the_held_atoms'_potential": {"r²SCAN+rVV10": 2.49, "RPBE": 2.46, "rev-vdW-DF2": 2.39, "HSE06": 2.73}}, "other_structures": {"others_that_r²SCAN+rVV10_relaxed_to_within_0.01_to_0.2_eV_a_cell": 3, "some_with_other_sites_or_bonds (which needn't be the next lowest)": [{"r²SCAN+rVV10_energy_above_this_one_eV_a_cell": 0.11, "added_atoms": "9 F bonded to 2 Ga; 2 F bonded to 1 Ga; 1 F bonded to 3 Ga, with at least one of those over 0.6 Å above it. Broken bonds of the surface's own: 0. New ones: 1."}, {"r²SCAN+rVV10_energy_above_this_one_eV_a_cell": 0.14, "added_atoms": "6 F bonded to 2 Ga; 5 F bonded to 1 Ga; 1 F bonded to 2 Ga, with at least one of those over 0.6 Å above it. Broken bonds of the surface's own: 2. New ones: 3."}]}, "structure": {"about": "Relaxed in r²SCAN+rVV10, in Cartesian Å, and without its 48 deepest atoms.", "cell": [[10.845, 0.0, 0.0], [-4.937, 9.095, 0.0], [0.0, 0.0, 29.0]], "added": ["F 2.32 0.83 14.34", "F 10.41 0.37 13.21", "F -3.48 7.30 12.81", "F 6.95 0.17 12.69", "F -0.83 8.28 12.62", "F 0.87 2.63 12.62", "F 8.78 2.25 12.59", "F 5.48 5.12 12.41", "F 2.01 6.20 10.89", "F 7.17 3.44 10.88", "F 1.96 3.15 10.01", "F 4.68 4.64 9.96"], "others": ["Ga 1.30 0.75 12.97", "Ga 5.95 6.63 11.67", "Ga -0.61 3.02 11.57", "Ga 8.50 0.65 11.57", "Ga 5.45 0.01 11.34", "Ga -2.17 7.70 11.30", "N -0.88 4.78 11.18", "N 4.55 1.68 11.16", "N 1.73 0.28 11.16", "N 4.70 7.96 11.13", "N -3.44 6.43 10.32", "N 9.85 1.66 10.30", "Ga 2.94 1.45 10.30", "Ga 0.20 5.98 10.26", "Ga 5.50 2.91 10.25", "Ga -2.48 4.79 10.23", "N 7.12 0.07 10.22", "Ga 0.05 0.06 10.21", "N -0.54 7.74 10.21", "Ga 3.17 7.52 10.13", "Ga 9.57 2.29 8.51", "Ga 6.83 0.75 8.45", "Ga -3.71 6.87 8.45", "N 8.65 4.03 8.43", "Ga -0.89 8.33 8.42", "N 3.09 0.96 8.41", "N 0.63 5.49 8.40", "N 5.90 2.49 8.40", "N -4.64 8.57 8.38", "N 3.43 6.98 8.33", "Ga 1.53 3.81 8.28", "Ga 4.35 5.32 8.21", "N 0.43 2.48 7.50", "Ga 4.20 2.24 7.50", "Ga 6.99 3.80 7.50", "Ga 1.40 0.78 7.49", "Ga -1.09 5.32 7.49", "N 8.51 0.98 7.49", "N -2.01 7.03 7.49", "Ga 1.68 6.84 7.48", "Ga 4.51 8.38 7.48", "N 6.08 5.52 7.48", "N 0.79 8.56 7.47", "N 3.26 3.96 7.46"]}, "run_times": ["r²SCAN+rVV10 relaxation of the starting surface in our DFT code, with other functionals' single points (96 atoms): 776 s on 16 vCPUs (AMD EPYC).", "r²SCAN+rVV10 relaxations of a gas in our DFT code, with other functionals' single points, 5 runs (2 to 4 atoms): 56 to 1,851 s each on 8 vCPUs (AMD EPYC, Intel Xeon).", "relaxations with the treatment undone, on the learned potential PET-MAD-S (1.6): 184 s on 16 vCPUs (Intel Xeon).", "HSE06 single points in our DFT code, from r²SCAN+rVV10's states, 2 runs (96 to 104 atoms): 29 to 53 s each on one H100.", "basin hopping on the learned potentials PET-MAD-XS and PET-MAD-S (1.6), 2 runs (104 atoms): 2,135 to 2,219 s each on 16 vCPUs (Intel Xeon).", "random changes to structures, with no calculation: 6 s on 4 vCPUs (AMD EPYC).", "relaxations with a learned potential, and not DFT, 4 runs (104 atoms): 1 to 40 s each on one shared H100.", "r²SCAN+rVV10 relaxations of a coverage's candidates in our DFT code, with other functionals' single points, 2 runs (104 atoms): 818 to 2,237 s each on 16 vCPUs (AMD EPYC).", "r²SCAN+rVV10 relaxations of the surfaces that products leave behind, in our DFT code, with other functionals' single points (100 atoms): 886 s on 16 vCPUs (Intel Xeon)."]}